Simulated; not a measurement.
{"formula": "SrPd4P2", "space_group": "Cmmm", "property": "electric field gradients and quadrupole couplings", "method": {"name": "r²SCAN", "program": "dft", "known_error": "In our tests on 74 crystals, 83 quadrupole couplings of various elements lay typically 10% from the measured ones, and within 25% four times in five, though small ones can be far off."}, "notes": ["The gradients are for atoms at rest. Vzz is the tensor's principal value of largest size. A coupling is the size of eQVzz/h, for the isotope's tabulated quadrupole moment Q (Stone, IAEA, INDC(NDS)-0833, 2021). A site's number counts its element's sites in the structure's order."], "caution": "Some of these results are doubtful; see the notes after them.", "structure": {"cell": {"a": 4.238, "b": 13.04, "c": 4.266}, "sites": [["Sr", "2a", 0, 0, 0], ["Pd", "4i", 0, 0.3254, 0], ["Pd", "4j", 0, 0.1787, 0.5], ["P", "4j", 0, 0.4081, 0.5]], "relaxed_in": "r²SCAN", "starting_structure": "a calculated one from the Alexandria database"}, "values": {"sites": {"Sr": {"Vzz_1e21_V_per_m2": -3.8, "asymmetry": 0.25, "Vzz_axis": "along b", "isotope": "87Sr", "quadrupole_coupling_size_MHz": 28.0, "highest_NQR_line_MHz": 4.65}, "Pd1": {"Vzz_1e21_V_per_m2": null}, "Pd2": {"Vzz_1e21_V_per_m2": null}, "P": {"Vzz_1e21_V_per_m2": 6.96, "asymmetry": 0.1}}}, "ground_state": {"method": "r²SCAN", "program": "dft", "energy_above_hull_meV_per_atom": 57, "magnetic_order": "none"}, "notes_on_the_results": {"notes": ["In 10²¹ V/m², Vzz comes out as +3.79 (asymmetry 0.30) at Pd1 and +4.12 (asymmetry 0.73) at Pd2. That isn't given as a value, since it's what is left of large parts that cancel, on which our codes have disagreed.", "At P, a coarser mesh of k-points may change the gradient by up to a quarter, or by 0.04 × 10²¹ V/m² where it is small.", "The remaining notes are on the crystal's structure and ground state.", "The crystal lies 57 meV per atom above another structure of this formula, one built by analogy with a form of CePt₄P₂, in space group Pnma."]}, "run_times": {"this_property": ["r²SCAN single point with electric field gradients, 2 runs (7 atoms): 15 s (1,500 k-points) and 28 s (3,600 k-points) on 16 vCPUs (Intel Xeon)."]}}